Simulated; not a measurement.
{"formula": "Zr3Ir4", "space_group": "R-3", "property": "relaxed structure and formation energy", "method": {"name": "r²SCAN", "program": "our DFT code", "known_error": "On alloys and other crystals with few anions or none in our tests, it missed measured formation enthalpies by 0.05 eV per atom and volumes by 1.5% on average. Its competing phases and elements may have used any of our builds. Put on one zero, their energies agreed within 0.13 meV per atom in nine of ten, but about one magnetic run in fifty ended in another state."}, "notes": ["A learned potential took the relaxation's first steps, and DFT finished it. No distortion of lower symmetry was looked for, except any that an order of spins or orbitals brings, so the crystal may be unstable against one.", "The values with spin–orbit coupling rest on a further run, with no atom moved. All the others leave it out. In our tests on six compounds, our DFT code and VASP differed by 0.01 eV per atom on average in the coupling's effect on the formation energy.", "The hull is built from a list of measured and predicted phases of these elements, in the same method. Most of those were relaxed by a learned potential and then loosely by DFT, which in a few left the potential's cell as it was.", "In our tests the cohesive energies of 22 transition metals missed by 0.4 eV per atom on average, and a compound carries its elements' errors in proportion.", "The states at the Fermi level are averaged over about 0.1 eV.", "A label such as Ir1 counts that element's sites, in the structure's order.", "The formation energy is relative to ω-Zr (lower in r²SCAN than its usual form) and fcc Ir.", "Our list of phases has no other structure of this formula, so none was compared."], "values": {"formation_energy_eV_per_atom": -0.85, "energy_above_hull_meV_per_atom": 75, "cohesive_energy_eV_per_atom": 7.36, "band_gap_eV": 0.0, "states_at_fermi_level_per_eV_per_atom": 0.65, "unenhanced_sommerfeld_coefficient_mJ_per_K2_per_mol_of_atoms": 1.53, "density_g_per_cm3": 14.25, "volume_Å3_per_atom": 17.35, "magnetic_order": "none", "formation_energy_with_spin_orbit_eV_per_atom": -0.831, "band_gap_with_spin_orbit_eV": 0.0, "states_at_fermi_level_with_spin_orbit_per_eV_per_atom": 0.66, "dimensions_of_bonding": 3, "is_polar": false, "nearest_neighbours_Å": {"Zr–Ir": 2.68, "Ir–Ir": 2.79}, "neighbours": {"Zr": "9 Ir (8 at 2.68 to 2.89 and 1 at 3.25 Å) and 5 Zr (1 at 3.22, 2 at 3.50 and 2 at 3.56 Å)", "Ir1": "6 Zr at 2.78 Å and 8 Ir (2 at 2.79 and 6 at 3.26 Å)", "Ir2": "8 Ir (2 at 2.79 and 6 at 3.12 Å) and 6 Zr at 2.89 Å", "Ir3": "7 Zr (6 at 2.68 to 2.86 and 1 at 3.25 Å) and 5 Ir at 2.97 to 3.26 Å [distorted anticuboctahedron]"}, "lowest_mixture_of_other_formulas": [{"formula": "ZrIr", "space_group": "Cmcm", "share_of_atoms": 0.571, "formation_energy_eV_per_atom": -0.972, "structure_is_from": "the Materials Project"}, {"formula": "ZrIr2", "space_group": "I4_1/amd", "share_of_atoms": 0.429, "formation_energy_eV_per_atom": -0.863, "structure_is_from": "Alexandria"}], "energy_above_that_mixture_meV_per_atom": 75}, "structure": {"cell": {"a": 12.287, "c": 5.573}, "sites": [["Zr", "18f", 0.0386, 0.2176, 0.2296], ["Ir", "3a", 0, 0, 0], ["Ir", "3b", 0, 0, 0.5], ["Ir", "18f", 0.0416, 0.2513, 0.7219]], "relaxed_in": "r²SCAN", "before_relaxation": {"source": "a calculated one from the Alexandria database", "space_group": "R-3", "cell": {"a": 12.352, "c": 5.622}, "sites": [["Zr", "18f", 0.0396, 0.2176, 0.2268], ["Ir", "3a", 0, 0, 0], ["Ir", "3b", 0, 0, 0.5], ["Ir", "18f", 0.0438, 0.2534, 0.7168]]}}, "notes_on_the_results": {"notes": ["No lower state came from starting with parallel or opposed spins."]}, "run_times": {"relaxation_and_ground_state": ["The learned potential PET-MAD, first guess at the structure, which DFT may not use (14 atoms): 15 s on 4 vCPUs (AMD EPYC).", "Our DFT code, r²SCAN single point, 3 runs (14 atoms): from 16 s (135 k-points, light settings) to 24 s (200 k-points, light settings) on 4 vCPUs (Intel Xeon), summing to 62 s.", "Our DFT code, r²SCAN single point, 11 runs: from 8 s (14 atoms, 432 k-points) to 68 s (28 atoms, 100 k-points, spin-polarised, light settings) on 16 vCPUs, summing to 3.9 min.", "Our DFT code, r²SCAN relaxation (14 atoms, 175 k-points, 6 steps): 13 s on 16 vCPUs (Intel Xeon).", "Our DFT code, r²SCAN single point with band energies (14 atoms, 200 k-points, bands at 178 k-points): 11 s on 16 vCPUs (AMD EPYC).", "Our DFT code, r²SCAN single point with density of states (14 atoms, 112 k-points, 896-point k-mesh for the density of states): 19 s on 16 vCPUs (Intel Xeon).", "Our DFT code, r²SCAN+SOC single point with density of states (14 atoms, 112 k-points, 896-point k-mesh for the density of states): 29 s on 16 vCPUs (AMD EPYC).", "Together these used 87 vCPU-minutes."]}}